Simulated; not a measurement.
{"formula": "MgZnO2", "space_group": "Pmc2_1", "property": "a dopant's or impurity's charge states, levels and formation energy", "of": {"defect": "Er on Mg's site"}, "series": ["Guests on Mg's site in MgZnO2 (Pmc2_1)", "Er on Mg's site in different crystals"], "results": {"r²SCAN": {"method": {"name": "r²SCAN supercell at one k-point, searched from several starting structures in PBEsol, corrected for its size, and set against HSE06's band edges, with the energies of the states that are stable or nearly so from a larger supercell of 160 atoms, with the 4f electrons of Er held in the core, as many as Er³⁺ has", "program": "VASP 6.6.1 for the supercells and the alignment of the band edges, and our DFT code for the host's permittivities, gap in HSE06 and competing phases, with our own scripts for the search, the relaxations and the size correction", "known_error": "As it's run here, 16 levels of single donors were 0.12 eV from measured ones on average, or 39% of their mean depth. It gave no value for 4 more, which may be the harder ones. The tests of the method as it's run here weren't blind: the calculation, and our rules for which values count, were refined after results on those cases had been seen, though nothing was fitted to them. With earlier builds and no larger supercell, a blind test missed our pass mark on 20 donors, whose depths were 0.15 eV from measured ones on average (75% of the mean depth). Any level at which the 4f shell of Er gains or loses an electron is missing, and so is any charge that needs one. Formation energies were checked only for 8 interstitial 3d metals in Si, and were 0.43 eV (16%) from measured ones on average, and mostly too low.", "formation_energies": "They are VASP's, all raised by 0.23 eV, which is our DFT code's difference from it on single points at a charge of +1, each with its own elements. That is because VASP's PAW files here are lighter."}, "values": {"host_band_gap_in_HSE06_eV": 3.87, "stable_charges": [1, 0], "further_charges_may_be_stable": true, "transition_levels": [{"charges": "+1/0", "rests_on": "a hydrogen-like model with r²SCAN's band mass", "above_valence_band_eV": 3.78, "below_conduction_band_eV": 0.08, "kind": "shallow donor"}], "formation_energy_with_fermi_level_at_valence_band_top_eV": {"+1": -4.23, "0": -0.45}, "formation_energy_with_fermi_level_in_mid_gap_eV": -2.29, "growth_for_these_energies": {"chemical_potentials_from_elements_at_0_K_eV": {"Er": 0.0, "Mg": 0.0}}}, "bader_charges": {"method": "Bader's partition of r²SCAN's density in our DFT code, on VASP's structures and spins, in units of e. They are usually much smaller than formal charges.", "by_the_cell's_charge": {"+1": {"guest": 2.1, "atom_that_it_replaces": 1.74, "nearest_neighbours": [{"element": "O", "count": 4, "mean_charge": -1.42, "in_the_perfect_crystal": -1.5}]}}}, "second_code": {"method": "Our DFT code repeated the stable states in r²SCAN as single points on VASP's structures and spins, with its own PAW files and its own energies of the elements. It then searched each for a lower electronic state, with the spin free and the atoms held. The structures, the band edges, any change in a larger supercell and any hydrogen-like estimate are taken from the first calculation, so those aren't checked.", "formation_energy_from_the_elements_in_mid_gap": {"VASP_eV": -2.52, "dft_eV": -2.29, "difference_as_percent": 9.0}, "search_by_charge": {"+1": "It found no state more than 0.05 eV lower."}}}, "HSE06": {"method": {"name": "HSE06 supercell at one k-point, with the atoms relaxed from where r²SCAN left them after a search in PBEsol, and corrected for its size, with r²SCAN's changes of energy in a larger supercell of 160 atoms, with the 4f electrons of Er held in the core, as many as Er³⁺ has", "program": "Our DFT code, after the semilocal runs in VASP 6.6.1, with our own scripts for the search, the relaxations and the size correction", "known_error": "As it's run here, 19 levels of single donors were 0.10 eV from measured ones on average, or 32% of their mean depth. It gave no value for 1 more, which may be the harder ones. The tests of the method as it's run here weren't blind: the calculation, and our rules for which values count, were refined after results on those cases had been seen, though nothing was fitted to them. With an earlier build of VASP, no larger supercell and the atoms held, a blind test missed our pass mark on 20 donors, whose depths were 0.13 eV from measured ones on average (59% of the mean depth). Any level at which the 4f shell of Er gains or loses an electron is missing, and so is any charge that needs one."}, "values": {"host_band_gap_eV": 3.87, "stable_charges": [1, 0], "further_charges_may_be_stable": true, "transition_levels": [{"charges": "+1/0", "rests_on": "a hydrogen-like model with r²SCAN's band mass", "above_valence_band_eV": 3.78, "below_conduction_band_eV": 0.08, "kind": "shallow donor"}]}}, "DD-RSH-CAM": {"method": {"name": "DD-RSH-CAM supercell at one k-point, with the atoms relaxed from where r²SCAN left them after a search in PBEsol, and corrected for its size, with r²SCAN's changes of energy in a larger supercell of 160 atoms, with the 4f electrons of Er held in the core, as many as Er³⁺ has", "program": "Our DFT code, after the semilocal runs in VASP 6.6.1, with our own scripts for the search, the relaxations and the size correction", "known_error": "As it's run here, 20 levels of single donors were 0.15 eV from measured ones on average, or 50% of their mean depth, and mostly too deep. The tests of the method as it's run here weren't blind: the calculation, and our rules for which values count, were refined after results on those cases had been seen, though nothing was fitted to them. With an earlier build of VASP, no larger supercell and the atoms held, a blind test missed our pass mark on 17 donors, whose depths were 0.19 eV from measured ones on average (79% of the mean depth). Any level at which the 4f shell of Er gains or loses an electron is missing, and so is any charge that needs one."}, "values": {"host_band_gap_eV": 5.73, "stable_charges": [1, 0], "further_charges_may_be_stable": true, "transition_levels": [{"charges": "+1/0", "rests_on": "a hydrogen-like model with r²SCAN's band mass", "above_valence_band_eV": 5.65, "below_conduction_band_eV": 0.08, "kind": "shallow donor"}]}}}, "agreement": "The functionals r²SCAN, HSE06 and DD-RSH-CAM agree that this defect can turn positive (a donor level), and that it is stable at a charge of +1 and 0. A level counts here however deep it is, and needn't dope the crystal. Further charges may be stable in each. The one level that can be compared is (+1/0): r²SCAN, HSE06 and DD-RSH-CAM make it shallow by the same hydrogen-like model, and differ by 1% of the gap. These results aren't independent: the hybrids start from r²SCAN's structures and spins, or from each other's, and try no other charge, and r²SCAN takes HSE06's band edges.", "formation_energy_from_the_elements_in_mid_gap": {"about": "The guest comes from its element at 0 K, and any atom that it replaces returns to its own, so no compound limits their chemical potentials. The Fermi level is in the middle of HSE06's gap, and each method has its own lowest charge there. The elements have r²SCAN's structures and magnetic orders in each method, but for weak moments and moves worth under 0.05 eV, and any change that r²SCAN found in a larger supercell is added in each. Unless it's noted otherwise, the r²SCAN and rev-vdW-DF2 values are VASP's, shifted by our DFT code's difference from it on single points in r²SCAN. The HSE06 value comes from the same code and supercells as its levels, with no dispersion forces. The rev-vdW-DF2 value comes from single points in VASP on r²SCAN's structures and spins, at each charge within 0.5 eV of the lowest in r²SCAN. HSE06's and rev-vdW-DF2's formation energies haven't been checked against measurements. The shift of VASP's values is 0.23 eV upwards. The 4f electrons of Er are held in the core, in the metal too, which may move all these values alike by some tenths of an eV.", "r²SCAN": {"program": "VASP, shifted towards our DFT code", "charge": 1, "energy_eV": -2.29}, "HSE06": {"program": "our DFT code", "charge": 1, "energy_eV": -2.24, "by_charge_with_fermi_level_at_valence_band_top_eV": {"+1": -4.17}}, "rev-vdW-DF2": {"program": "VASP, shifted towards our DFT code", "charge": 1, "energy_eV": -1.97}, "agreement": {"on_the_sign": "they agree", "spread_eV": 0.32, "spread_as_percent_of_the_mean_size": 15}}, "explaining_quantities": {"about": "These are for the first supercell, and the charges that came out stable, except those whose energy is only an estimate. Each functional relaxes from the last one's structure, and stops once it's predicted to gain under 8 meV more (16 in r²SCAN, after its first step), so distances may be a few hundredths of an Å off its own minimum, or still the last one's. One k-point can split bonds that should be equal, by as much as 6% for a soft centre in a narrow gap, and so a splitting of that size doesn't show a real distortion. A guest's move off its site may be false too. Orbitals are Kohn–Sham ones at the supercell's one k-point, which misses the band edges, and count from that functional's own valence-band top with no correction for the cell's charge, so they aren't transition levels. The nearest atoms needn't all be bonded.", "host_band_edges_on_r²SCAN's_structure_with_the_mean_potentials_aligned": {"r²SCAN": {"valence_band_top_eV": 0.0, "conduction_band_bottom_eV": 2.66}, "HSE06": {"valence_band_top_eV": -0.92, "conduction_band_bottom_eV": 2.95}}, "host_static_permittivity_in_r²SCAN_principal_values": [6.5, 6.9, 7.7], "r²SCAN": {"moments_and_shares": "within VASP's atomic spheres", "nearest_atoms_of_the_replaced_atom_Å": {"O": [1.96, 1.96, 1.97, 1.97]}, "by_charge": {"+1": {"no_atom_moved_in_this_functional": true, "nearest_atoms_Å": {"O": [2.09, 2.1, 2.1, 2.12]}, "guest_off_its_site_Å": 0.08, "largest_move_of_a_host_atom_Å": 0.16, "the_cell's_moment_μB": 0, "highest_filled_orbital": {"eV": -0.13, "percent_on_the_guest": 0}, "lowest_empty_orbital": {"eV": 3.41, "percent_on_the_guest": 3}}}}, "HSE06": {"moments_and_shares": "Hirshfeld's and Voronoi's, in our DFT code", "nearest_atoms_of_the_replaced_atom_Å": {"O": [1.96, 1.96, 1.97, 1.98]}, "by_charge": {"+1": {"nearest_atoms_Å": {"O": [2.11, 2.11, 2.12, 2.15]}, "guest_off_its_site_Å": 0.08, "largest_move_of_a_host_atom_Å": 0.18, "the_cell's_moment_μB": 0, "highest_filled_orbital": {"eV": -0.12, "percent_on_the_guest": 0}, "lowest_empty_orbital": {"eV": 4.65, "percent_on_the_guest": 2}}}}, "DD-RSH-CAM": {"moments_and_shares": "Hirshfeld's and Voronoi's, in our DFT code", "nearest_atoms_of_the_replaced_atom_Å": {"O": [1.96, 1.96, 1.96, 1.97]}, "by_charge": {"+1": {"nearest_atoms_Å": {"O": [2.11, 2.11, 2.12, 2.15]}, "guest_off_its_site_Å": 0.08, "largest_move_of_a_host_atom_Å": 0.18, "the_cell's_moment_μB": 0, "highest_filled_orbital": {"eV": -0.16, "percent_on_the_guest": 0}, "lowest_empty_orbital": {"eV": 6.53, "percent_on_the_guest": 2}}}}}, "structure": {"host": {"relaxed_in": "r²SCAN", "relaxed_by": "our DFT code", "cell": {"a": 3.265, "b": 5.614, "c": 5.153}, "sites": [["Mg", "2a", 0, 0.1706, 0], ["Zn", "2b", 0.5, 0.333, 0.5002], ["O", "2a", 0, 0.1638, 0.6163], ["O", "2b", 0.5, 0.3324, 0.1146]], "starting_structure": "an ordered model of a disordered alloy, made by putting other elements into a structure from the Materials Project or the Crystallography Open Database and relaxing it with the learned potential PET-OMat"}, "defect_in_r²SCAN": {"supercell_vectors_Å": [[-6.529, 5.614, 5.153], [-6.529, 5.614, -5.153], [-6.529, -5.614, 5.153]], "the_16_nearest_atoms_from_the_guest_by_charge_Å": {"+1": [["O", -1.77, 0.97, 0.55], ["O", 1.77, 0.97, 0.55], ["O", 0.0, -2.02, 0.59], ["O", 0.0, -0.07, -2.12], ["O", 0.0, -0.05, 2.96], ["Zn", -1.7, 0.93, 2.56], ["Zn", 1.7, 0.93, 2.56], ["Mg", 0.0, -2.0, 2.57], ["Zn", -1.67, 2.85, -0.09], ["Zn", -1.66, 0.91, -2.72], ["Zn", 1.68, 2.85, -0.09], ["Zn", 1.66, 0.91, -2.72], ["Mg", -3.34, 0.0, -0.08], ["Zn", -1.67, -2.9, -0.09], ["Zn", 1.67, -2.9, -0.09], ["Mg", 3.35, 0.0, -0.08]]}}}, "notes": {"on all the methods": ["Charges from +1 to −1 were calculated, in a supercell of 64 atoms whose images lie 10.0 Å apart. There, at one mean-value k-point, away from Γ, VASP relaxed 16 defect structures with PBEsol, and then, with r²SCAN, the best at each charge that the defect held. A relaxation stops, often at its first step in the second functional, once it is predicted to gain under 4 meV more in the first or 8 meV in the second (16 after its first step), and that gain is counted. One that runs out of steps may have up to 50 meV left. The size correction (after Kumagai and Oba) uses a static permittivity of 6.5 to 7.7 by axis. Of the structures in PBEsol, 4 began from random distortions, at a charge of +1. Where PBEsol left other forms near the best there, the lowest few were relaxed in r²SCAN too. That stage found no clearly lower state that is counted.", "The 4f electrons of Er are held in the core, so any band edge, level or trapping that they would bring is left out. At a charge of −1 the extra electrons spread widely from each of the search's usual starting structures that settled in PBEsol, whose conduction band lies too low. So four distorted starting structures were relaxed again at a k-point where that band lies 1.02 eV higher. None gave a settled structure with those electrons localised in the gap. A DX centre isn't ruled out.", "Only the nearest neighbours are listed, so longer bonds may be left out.", "Every value leaves out spin–orbit coupling, which in r²SCAN hardly changes the host's gap.", "The host was relaxed with its symmetry kept. On a coarser k-mesh that both codes took, VASP's gap with the supercell's PAW files differs from our DFT code's in HSE06 by −0.040 eV (−1.0%), and in DD-RSH-CAM by −0.059 eV (−1.0%). The conduction-band bottom is set by our DFT code's gap, so depths below it from VASP's cells would change by as much against VASP's own.", "DD-RSH-CAM's share of exact exchange comes from the electronic permittivity in r²SCAN, and wasn't made self-consistent. Fitted to the screening in the random-phase approximation on r²SCAN's bands, its inverse range is 1.39 Å⁻¹.", "The search can still miss a lower structure. In 91 settled defects of a random sample, twelve further random starting structures at each charge that they held lowered the least energy at some Fermi level by over 0.1 eV in 11, in r²SCAN's first supercell. The median of those falls was 0.4 eV (17% of the gap), and the largest 1.9 eV. Counting unstable charges too, 27 of 424 states fell by over 0.1 eV. This record's values include no such further random structures.", "To scale any error here, 0.1 eV is 2.6% of this crystal's gap in HSE06. The tests and other runs of ours that the methods' notes cite mostly used earlier builds of the programs."], "on r²SCAN": ["Aligned by the mean electrostatic potential, HSE06's valence-band top lies 0.92 eV below r²SCAN's, and its conduction-band bottom 0.29 eV above r²SCAN's, whose gap is 2.66 eV with the supercell's settings. Unless it is said below, a deep level stays put while those edges move, so its depth changes by that edge's shift.", "With r²SCAN, VASP also relaxed the states that are stable or nearly so in a larger supercell, of 160 atoms whose images lie 13.1 Å apart, and corrected them likewise. That changed their energies by −0.03 eV at +1. The results include those changes, while the structures are the first cell's. Any other charge takes the change of the nearest one that was repeated. Counting from the valence-band top, the first cell alone gave (+1/0) shallow, about 0.084 eV from the conduction-band bottom by a hydrogen-like model.", "The level (+1/0) is shallow: no deeper state of its electron was found by a search that began in PBEsol, and a hydrogen-like model with a calculated band mass of 0.3 free-electron masses binds it by roughly 0.084 eV.", "At a charge of +1, it has 4 O at 2.09 to 2.12 Å, where Mg had 4 O at 1.97 Å.", "HSE06 often makes so wide a gap too narrow, by a few tenths of an eV or, in the widest, by over 2 eV, so levels may lie further from one edge or both than is given, and one just inside the true gap may be missed. The edges' error also passes into the formation energies of charged states, and of those with a shallow or localised carrier.", "The formation energies count from the elements at 0 K, and not from a real growth, since a compound that limits that is held out so that predictions can be checked on it. So they don't tell how readily the defect forms, and may be below zero."], "on HSE06": ["Our DFT code then relaxed the perfect cell and two of the defect's structures in HSE06, on the same lattice. The perfect cell's atoms moved by up to 0.01 Å, which gained 0.01 eV, and the defect's structures were given the same moves beforehand. The valence-band top and the gap of 3.87 eV are HSE06's by our DFT code for the crystal's own cell, whose atoms were relaxed likewise, but on a k-mesh and with its symmetry kept. That hardly changed the gap.", "At each structure's end our DFT code searched for a lower electronic state, with the net spin free. The atoms were held in that search, so it can miss a state that is lower only once they have moved. For the states that count it found none more than 0.03 eV lower.", "With r²SCAN, VASP also relaxed the states that are stable or nearly so in a larger supercell, of 160 atoms whose images lie 13.1 Å apart, and corrected them likewise. That changed their energies by −0.03 eV at +1. HSE06 wasn't run in that cell, and its energies at those charges are given the same changes. Any other charge takes the change of the nearest one that was repeated.", "As the Fermi level rises through the gap, the defect's charge goes from +1 to 0. (+1/0) is shallow: no deeper state of its electron was found, and a hydrogen-like model with a calculated band mass of 0.3 free-electron masses binds it by roughly 0.084 eV. No negative state was found to be stable in the gap.", "Counting from the valence-band top, the study from r²SCAN's energies, in the same gap, has (+1/0) shallow, about 0.084 eV from the conduction-band bottom by a hydrogen-like model.", "At a charge of +1, it has 4 O at 2.11 to 2.15 Å, where Mg had 4 O at 1.97 Å.", "In HSE06 some of the charge is in a band at a charge of 0, so that state is left out.", "The defect's own relaxation in HSE06 gained 0.01 eV at +1.", "These further numbers aren't settled. A state at a charge of 0 isn't counted, since some of the charge is in a band. If it is counted, then by HSE06's own states, at +1 and 0, (+1/0) lies 0.39 eV inside the conduction band. The energy of so spread an electron depends on the cell. At its one k-point, the perfect crystal's lowest empty level lies 0.88 eV above the conduction-band bottom, and the electron gains up to 0.17 eV by exchange with itself.", "A shallow level's depth isn't the hybrid's own, since the model takes the mass and permittivity that the study in r²SCAN used. HSE06 often makes so wide a gap too narrow, by a few tenths of an eV or, in the widest, by over 2 eV, so levels may lie further from one edge or both than is given, and one just inside the true gap may be missed."], "on DD-RSH-CAM": ["Our DFT code then relaxed the perfect cell and two of the defect's structures in DD-RSH-CAM, on the same lattice. The perfect cell's atoms moved by up to 0.01 Å, which gained 0.01 eV, and the defect's structures were given the same moves beforehand. The valence-band top and the gap of 5.73 eV are DD-RSH-CAM's by our DFT code for the crystal's own cell, whose atoms were relaxed likewise, but on a k-mesh and with its symmetry kept. That widened the gap by 0.01 eV. DD-RSH-CAM's share of exact exchange falls from 100% at short range to 30% at long range, which is the inverse of the crystal's electronic permittivity, and is half way between at 0.3 Å.", "At each structure's end our DFT code searched for a lower electronic state, with the net spin free. The atoms were held in that search, so it can miss a state that is lower only once they have moved. For the states that count it found none more than 0.03 eV lower.", "With r²SCAN, VASP also relaxed the states that are stable or nearly so in a larger supercell, of 160 atoms whose images lie 13.1 Å apart, and corrected them likewise. That changed their energies by −0.03 eV at +1. DD-RSH-CAM wasn't run in that cell, and its energies at those charges are given the same changes. Any other charge takes the change of the nearest one that was repeated.", "As the Fermi level rises through the gap, the defect's charge goes from +1 to 0. (+1/0) is shallow: no deeper state of its electron was found, and a hydrogen-like model with a calculated band mass of 0.3 free-electron masses binds it by roughly 0.084 eV. No negative state was found to be stable in the gap.", "Counting from the valence-band top, the study from r²SCAN's energies, in HSE06's gap of 3.9 eV, has (+1/0) shallow, about 0.084 eV from the conduction-band bottom by a hydrogen-like model.", "At a charge of +1, it has 4 O at 2.11 to 2.15 Å, where Mg had 4 O at 1.97 Å.", "In DD-RSH-CAM some of the charge is in a band at a charge of 0, so that state is left out.", "The defect's own relaxation in DD-RSH-CAM gained 0.02 eV at +1.", "These further numbers aren't settled. A state at a charge of 0 isn't counted, since some of the charge is in a band. If it is counted, then by DD-RSH-CAM's own states, at +1 and 0, (+1/0) lies 0.02 eV below the conduction-band bottom. The energy of so spread an electron depends on the cell. At its one k-point, the perfect crystal's lowest empty level lies 0.90 eV above the conduction-band bottom, and the electron gains up to 0.57 eV by exchange with itself.", "A shallow level's depth isn't the hybrid's own, since the model takes the mass and permittivity that the study in r²SCAN used. In our tests on oxides of Zn, Cd or main-group metals, DD-RSH-CAM's gap was usually wider than the measured one, in nine of them by 0.7 eV on average. So this gap may be too wide, and levels may lie nearer one edge or both than is given."]}, "run_times": ["HSE06 single point, with a search for lower states, in our DFT code (64 atoms): 159 s on 8 vCPUs (AMD EPYC).", "HSE06 relaxation, with a search for lower states, in our DFT code, 3 runs (64 atoms): 133 to 323 s each on 8 vCPUs (AMD EPYC).", "HSE06 band edges of the host in our DFT code (8 atoms): 12 s on 16 vCPUs (AMD EPYC).", "HSE06 relaxation of the host's own cell in our DFT code (8 atoms): 16 s on 8 vCPUs (AMD EPYC).", "HSE06 band edges of the host in our DFT code (8 atoms): 24 s on 8 vCPUs (AMD EPYC).", "DD-RSH-CAM single point, with a search for lower states, in our DFT code (64 atoms): 240 s on 8 vCPUs (AMD EPYC).", "DD-RSH-CAM relaxation, with a search for lower states, in our DFT code, 3 runs (64 atoms): 191 to 612 s each on 8 vCPUs (AMD EPYC).", "DD-RSH-CAM band edges of the host in our DFT code (8 atoms): 14 s on 16 vCPUs (AMD EPYC).", "DD-RSH-CAM relaxation of the host's own cell in our DFT code (8 atoms): 81 s on 8 vCPUs (Intel Xeon).", "DD-RSH-CAM band edges of the host in our DFT code (8 atoms): 54 s on 8 vCPUs (Intel Xeon).", "HSE06 single point of a reference in our DFT code, 2 runs (2 atoms): 24 to 30 s each on 8 vCPUs (AMD EPYC).", "r²SCAN single point, with a search for lower states, in our DFT code, 2 runs (64 atoms): 29 to 87 s each on 8 vCPUs (AMD EPYC, Intel Xeon).", "r²SCAN single point of a reference in our DFT code, 2 runs (2 atoms): 4 to 5 s each on 8 vCPUs (AMD EPYC)."]}